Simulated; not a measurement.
{"formula": "La6RuBi2", "space_group": "P-62m", "property": "relaxed structure and formation energy", "method": {"name": "r²SCAN+rVV10", "program": "our DFT code"}, "notes": ["A learned potential took the relaxation's first steps, and DFT finished it. No distortion of lower symmetry was looked for, except any that an order of spins or orbitals brings, so the crystal may be unstable against one.", "The values with spin–orbit coupling rest on a further run, with no atom moved and the spins started along c. All the others leave it out. In our tests on six compounds, our DFT code and VASP differed by 0.01 eV per atom on average in the coupling's effect on the formation energy.", "The hull is built from a list of measured and predicted phases of these elements, in the same method. Most of those were relaxed by a learned potential and then loosely by DFT, which in a few left the potential's cell as it was.", "In our tests the cohesive energies of 22 transition metals missed by 0.4 eV per atom on average, and a compound carries its elements' errors in proportion.", "Without spin–orbit coupling, which lowers free atoms of Tl, Pb, Bi and Po, the cohesive energy is too high.", "The states at the Fermi level are averaged over about 0.1 eV.", "A label such as La1 counts that element's sites, in the structure's order.", "The formation energy is relative to double hcp La, hcp Ru and rhombohedral Bi.", "Our list of phases has no other structure of this formula, so none was compared.", "r²SCAN+rVV10 can give a metal moments that are too large, or that the real one lacks, and can choose the wrong order."], "caution": "Some of these results are doubtful; see the notes after them.", "values": {"formation_energy_eV_per_atom": -0.683, "energy_above_hull_meV_per_atom": 50, "cohesive_energy_eV_per_atom": 4.81, "band_gap_eV": 0.0, "states_at_fermi_level_per_eV_per_atom": 0.75, "unenhanced_sommerfeld_coefficient_mJ_per_K2_per_mol_of_atoms": 1.78, "density_g_per_cm3": 7.84, "volume_Å3_per_atom": 31.83, "magnetic_order": "ferromagnetic", "kind_of_order_is_decided_in_this_method": true, "net_moment_μB_per_formula_unit": 2.47, "formation_energy_with_spin_orbit_eV_per_atom": -0.673, "band_gap_with_spin_orbit_eV": 0.0, "states_at_fermi_level_with_spin_orbit_per_eV_per_atom": 0.77, "dimensions_of_bonding": 3, "is_polar": false, "nearest_neighbours_Å": {"La–Ru": 2.95, "La–Bi": 3.42}, "neighbours": {"La1": "4 Bi at 3.42 Å, 1 Ru at 3.58 Å and 6 La (4 at 3.77 and 2 at 3.84 Å)", "La2": "2 Ru at 2.95 Å (92° apart), 2 Bi at 3.48 Å and 8 La (2 at 3.54, 4 at 3.77 and 2 at 3.84 Å)", "Ru": "9 La (6 at 2.95 and 3 at 3.58 Å)", "Bi": "9 La (6 at 3.42 and 3 at 3.48 Å)"}, "lowest_mixture_of_other_formulas": [{"formula": "La5RuBi2", "space_group": "Pnma", "share_of_atoms": 0.593, "formation_energy_eV_per_atom": -0.823, "structure_is_from": "Alexandria"}, {"formula": "La2Bi", "space_group": "I4/mmm", "share_of_atoms": 0.222, "formation_energy_eV_per_atom": -0.93, "structure_is_from": "the Materials Project"}, {"formula": "La4Ru", "space_group": "I4_1/amd", "share_of_atoms": 0.185, "formation_energy_eV_per_atom": -0.214, "structure_is_from": "Alexandria"}], "energy_above_that_mixture_meV_per_atom": 50}, "structure": {"cell": {"a": 8.818, "c": 4.255}, "sites": [["La", "3f", 0.4061, 0, 0], ["La", "3g", 0.7684, 0, 0.5], ["Ru", "1a", 0, 0, 0], ["Bi", "2d", "1/3", "2/3", 0.5]], "relaxed_in": "r²SCAN+rVV10", "before_relaxation": {"source": "a calculated one, made by putting other elements into a structure from the Materials Project or the Crystallography Open Database and relaxing it with the learned potential PET-OMat", "space_group": "P-62m", "cell": {"a": 8.879, "c": 4.231}, "sites": [["La", "3f", 0.4053, 0, 0], ["La", "3g", 0.7676, 0, 0.5], ["Ru", "1a", 0, 0, 0], ["Bi", "2d", "1/3", "2/3", 0.5]]}}, "notes_on_the_results": {"notes": ["In its magnetic order, a distortion strains the crystal by up to 0.6% and shifts atoms by up to 0.07 Å, which is averaged out in the structure that is given."], "on_the_method": {"known_error": "On compounds with a large volume per atom in our tests, it missed measured formation enthalpies by 0.06 eV per atom and volumes by 1.7% on average. Its competing phases and elements may have used any of our builds. Put on one zero, their energies agreed within 0.13 meV per atom in nine of ten, but about one magnetic run in fifty ended in another state."}}, "run_times": {"relaxation_and_ground_state": ["The learned potential PET-MAD, first guess at the structure, which DFT may not use (9 atoms): 13 s on 4 vCPUs (AMD EPYC).", "Our DFT code, r²SCAN+rVV10 single point, 4 runs (9 atoms): from 14 s (128 k-points, light settings) to 37 s (128 k-points, spin-polarised, light settings) on 4 vCPUs (AMD EPYC), summing to 1.8 min.", "Our DFT code, r²SCAN+rVV10 single point, 8 runs (spin-polarised): from 19 s (9 atoms, 128 k-points, light settings) to 2.5 min (18 atoms, 216 k-points) on 16 vCPUs (AMD EPYC), summing to 6.9 min.", "Our DFT code, r²SCAN+rVV10 relaxation, 3 runs (spin-polarised): from 23 s (9 atoms, 225 k-points, 4 steps) to 3.3 min (18 atoms, 216 k-points, 4 steps) on 16 vCPUs (AMD EPYC), summing to 5.1 min.", "Our DFT code, r²SCAN+rVV10 single point with band energies (9 atoms, 432 k-points, bands at 160 k-points, spin-polarised): 77 s on 16 vCPUs (AMD EPYC).", "Our DFT code, r²SCAN+rVV10 single point with density of states (9 atoms, 64 k-points, 512-point k-mesh for the density of states, spin-polarised): 30 s on 16 vCPUs (AMD EPYC).", "Our DFT code, r²SCAN+rVV10+SOC single point with density of states (9 atoms, 64 k-points, 512-point k-mesh for the density of states): 1.8 min on 16 vCPUs (AMD EPYC).", "Together these used 4.3 vCPU-hours."]}}